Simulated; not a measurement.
{"formula": "CuAlS2", "space_group": "I-42d", "property": "surface energy and band edges", "of": {"face": "(1 1 0)", "termination": "CuAlS2, with CuAlS2 at 1.87 Å beneath it as cut"}, "method": {"name": "r²SCAN on a slab, with HSE06 for the band edges that are marked so", "program": "dft", "known_error": "In our tests on ten faces, ionisation energies were on average 0.4 eV off in HSE06 and 0.8 in r²SCAN, and up to 1.1 and 1.7 too low (MgO), and seven faces' affinities 0.3 and 0.4 eV off on average, and up to 0.9 and 1.2; the surface energy is untested."}, "notes": ["The band edges are the crystal's own, and leave out the face's states in the gap.", "The cut breaks 5.1 Al–S (2.26 Å) and 5.1 Cu–S (2.31 Å) bonds per nm², for the two new faces together.", "The slab is bare and stoichiometric. A learned potential (PET-OMat) chose its cut and starting positions, from which r²SCAN relaxed it, with its middle held. A reconstruction may have been missed.", "The remaining notes are on the crystal's structure and ground state.", "r²SCAN puts Cu's and Ag's filled d levels too high, so such a compound's gap is typically 0.6 to 1.1 eV too narrow, and can close."], "values": {"surface_energy_J_per_m2": 0.64, "ionisation_energy_eV": 5.6, "electron_affinity_eV": 3.32, "ionisation_energy_hse06_eV": 6.35, "electron_affinity_hse06_eV": 3.19, "gap_at_face_eV": 1.92, "empty_surface_states_below_conduction_bottom_eV": 0.36, "tensile_surface_stress_averaged_over_directions_N_per_m": 0.4, "outer_atoms_move_out_from_slab_middle_A": {"S": {"least": 0.01, "greatest": 0.33}, "Cu": -0.52, "Al": -0.56}}, "structure": {"cell": {"a": 5.294, "c": 10.478}, "sites": [["Cu", "4a", 0, 0, 0], ["Al", "4b", 0, 0, 0.5], ["S", "8d", 0.2568, 0.25, 0.125]], "relaxed_in": "r²SCAN", "starting_structure": "a measured one from the Crystallography Open Database", "slab": {"atoms": 40, "thickness_A": 18.7, "surface_cell": {"a": 6.44, "b": 6.44, "gamma": 108.9}}}, "ground_state": {"method": "r²SCAN", "program": "dft", "energy_above_hull_meV_per_atom": 0, "magnetic_order": "none"}, "run_times": {"this_property": ["The learned potential PET-OMat, first guess at the structure, which DFT may not use (8 atoms): 15 s on 4 vCPUs (AMD EPYC).", "The learned potential PET-OMat, screening and relaxations of candidate slabs, 3 runs (at most 128 atoms): from 35 s (1 face) to 4.0 min (13 faces) on 16 vCPUs, summing to 5.6 min.", "r²SCAN relaxation in a fixed cell, 6 runs (cell with vacuum): from 49 s (24 atoms, 9 k-points, 5 steps) to 4.2 min (72 atoms, 8 k-points, 5 steps) on 16 vCPUs, summing to 12 min.", "r²SCAN single point, 7 runs: from 16 s (8 atoms, 112 k-points) to 2.2 min (48 atoms, 3 k-points, cell with vacuum) on 4 vCPUs (Intel Xeon), summing to 6.0 min.", "r²SCAN single point, 6 runs (cell with vacuum): from 21 s (24 atoms, 16 k-points) to 95 s (72 atoms, 8 k-points) on 16 vCPUs (AMD EPYC), summing to 4.0 min.", "r²SCAN single point with band energies, 3 runs (cell with vacuum): from 70 s (40 atoms, 16 k-points, bands at 20 k-points) to 4.3 min (72 atoms, 8 k-points, bands at 18 k-points) on 16 vCPUs (AMD EPYC), summing to 6.7 min.", "r²SCAN single point with band energies (8 atoms, 75 k-points, bands at 1 k-point): 11 s on 4 vCPUs (Intel Xeon).", "HSE06 single point with band energies (8 atoms, 75 k-points, bands at 2 k-points): 15 s on 16 vCPUs (AMD EPYC).", "HSE06 single point, 3 runs (cell with vacuum): from 73 s (24 atoms, 4 k-points) to 12 min (48 atoms, 3 k-points) on 16 vCPUs, summing to 16 min.", "Together these used 12 vCPU-hours.", "These runs were for 3 cuts of its faces together."]}}